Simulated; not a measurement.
{"material": "amorphous Si₇₇C₁₆B₇ at 2.183 g/cm³", "family": "covalent amorphous films", "design": {"base": "Si", "second": "B", "second_percent": 7, "third": "C", "third_percent": 16, "fourth": null, "fourth_percent": 0, "packing": 91}, "nominal_atomic_percent": {"B": 7.0, "C": 16.0, "Si": 77.0}, "method": "One cell of this glass, which learned potentials quenched from the melt and DFT then relaxed. One cell's values scatter about the glass's. Springs hindered gas molecules from forming while it was hot, and where there is Si they also hinder any O from bonding to C or H. The density is an input. So fast a quench leaves far more dangling bonds than a real film has, and the composition may really crystallise or unmix. VASP then calculated the cells in r²SCAN+rVV10 at one k-point, without spin. A cell counts as relaxed if no force is over 0.15 eV/Å. A learned potential proposes how the ions follow a strain or a field, and directions in which it slides are pinned. That can leave one cell's modulus a fifth too high. The moduli are Voigt's averages, an upper bound. Neighbours are counted within 0.4 Å of the sum of their covalent radii but not across four-membered rings, and their means are over the atoms other than hydrogen. The mean bond length averages each kind of bond's median, and leaves out bonds to hydrogen. The formation energy is from the elements' crystals and molecules, whose runs had their own cutoff and k-meshes, with no correction. The electrons' responses are plain r²SCAN's. The spectrum is of independent electrons on a finer mesh, with the empty bands raised by HSE06's shift. The index is at 633 nm, from ε∞ in a finite field, with that spectrum's dispersion. A defect's absorption can pull a cell's index below √ε∞.", "check_against_measurements": {"summary": "Against measurements on deposited films, at their measured densities, this method's mean error, and its root-mean-square error in a change, were: Young's modulus 15% high and 31% (9 cases, and 4 with no value); index 31% high and 76% (10 cases, and 7 with no value); dielectric constant κ 4% low and 23% (13 cases, and 1 with no value). Over amorphous materials of all sorts, they were 1% high and 2% for 50 bond lengths, and 1% high and 13% for 53 coordination numbers. The index did no better than predicting no change. No formation energy or thermal conductivity was compared.", "properties": {"Young's modulus": {"bar": "missed, with an error in a change of 31%, against a bar of 22% and 143% for predicting no change", "least_change_taken_as_resolved": "37%"}, "dielectric constant κ": {"bar": "missed, with an error in a change of 23%, against a bar of 15% and 40% for predicting no change", "least_change_taken_as_resolved": "27%"}, "mean bond length": {"bar": "missed, with an error in a change of 2.7% among films, against a bar of 2% and 22% for predicting no change", "least_change_taken_as_resolved": "4%"}, "mean coordination number": {"bar": "missed, with an error in a change of 13% (15% among films), against a bar of 10% and 69% for predicting no change", "least_change_taken_as_resolved": "17%"}}, "failed": {"refractive index": "an error in a change of 76%, against a bar of 3.5% and 18% for predicting no change"}}, "atoms_in_the_cell": {"B": 6, "C": 16, "Si": 76}, "density_g_per_cm3": 2.183, "youngs_modulus_gpa": 124.65, "mean_coordination": 3.837, "mean_bond_length_angstrom": 2.212, "formation_energy_ev_per_atom": 0.325, "pressure_gpa": -5.639, "bulk_modulus_gpa": 64.463, "shear_modulus_gpa": 52.92, "hse06_gap_between_levels_at_gamma_ev": 0.242, "failures": ["It gave no response to a field. Its gap in r²SCAN is under 0.25 eV, which is too narrow for a finite field."], "structure_from_the_learned_potential": {"cubic_cell_side_angstrom": 12.207, "positions_angstrom": {"B": [[7.347, 1.208, 6.308], [10.352, 10.704, 6.338], [4.631, 2.643, 9.543], [3.144, 9.677, 2.574], [0.659, 12.122, 3.589], [9.858, 2.115, 5.68]], "C": [[10.729, 2.592, 4.469], [10.073, 11.388, 7.802], [7.376, 3.073, 10.331], [5.013, 11.681, 7.961], [3.06, 1.147, 6.123], [10.434, 5.261, 5.906], [5.883, 1.192, 5.718], [7.842, 3.983, 7.28], [10.062, 5.325, 9.096], [7.662, 1.048, 7.897], [4.455, 2.569, 10.921], [5.106, 2.67, 8.152], [11.873, 10.154, 6.294], [8.416, 1.674, 5.302], [10.341, 2.402, 7.218], [9.171, 2.264, 0.538]], "Si": [[9.515, 1.036, 8.323], [0.97, 4.533, 8.289], [10.696, 4.513, 10.718], [11.8, 4.011, 5.155], [9.895, 9.18, 2.844], [8.378, 6.3, 9.502], [1.507, 4.106, 3.668], [10.352, 3.62, 1.273], [6.824, 6.989, 1.994], [3.619, 9.201, 0.62], [12.207, 2.799, 7.099], [3.903, 11.004, 11.287], [3.037, 3.342, 11.81], [1.349, 8.342, 12.136], [11.654, 6.327, 8.654], [9.778, 10.607, 0.899], [6.667, 10.134, 4.862], [7.393, 2.614, 1.304], [7.668, 9.855, 11.767], [2.482, 7.692, 5.985], [4.66, 1.106, 7.081], [9.475, 3.476, 3.391], [7.323, 6.868, 5.652], [11.457, 1.301, 3.194], [0.176, 10.413, 0.299], [9.056, 10.054, 4.9], [0.807, 11.457, 5.472], [1.08, 4.51, 10.63], [9.196, 2.533, 10.817], [7.934, 1.35, 3.354], [3.076, 2.349, 4.527], [2.865, 5.579, 7.326], [6.007, 0.08, 4.132], [9.091, 5.56, 4.541], [4.979, 10.334, 6.611], [4.843, 4.261, 7.085], [1.134, 10.415, 2.514], [7.04, 2.722, 8.479], [1.635, 12.052, 11.455], [3.412, 6.914, 9.224], [10.887, 7.007, 6.576], [3.18, 11.47, 5.448], [3.567, 10.833, 8.933], [2.555, 5.982, 2.527], [6.172, 1.993, 11.454], [1.866, 1.69, 0.73], [1.223, 6.891, 10.256], [3.641, 8.77, 7.763], [7.683, 3.497, 5.421], [10.604, 5.896, 0.703], [6.27, 11.765, 11.05], [1.394, 0.974, 6.982], [5.376, 2.964, 5.073], [12.11, 8.559, 3.247], [3.491, 7.946, 3.755], [9.696, 4.236, 7.469], [5.924, 7.935, 4.024], [6.853, 5.566, 7.56], [6.995, 4.943, 10.922], [0.5, 6.898, 1.614], [2.398, 0.811, 2.872], [5.851, 8.214, 0.195], [9.595, 0.718, 1.718], [4.051, 5.136, 0.746], [0.209, 8.44, 5.585], [4.99, 6.36, 11.041], [0.293, 2.921, 1.879], [6.765, 11.751, 8.693], [11.839, 10.797, 8.069], [9.141, 6.978, 2.345], [8.87, 8.619, 10.108], [1.458, 11.981, 9.038], [8.646, 10.098, 8.303], [6.433, 4.805, 1.12], [8.928, 8.382, 6.54], [3.982, 11.412, 3.234]]}}, "structure_relaxed_by_dft": {"cubic_cell_side_angstrom": 12.207, "positions_angstrom": {"B": [[7.332, 1.23, 6.295], [10.343, 10.701, 6.302], [4.601, 2.651, 9.55], [3.174, 9.654, 2.578], [0.677, 12.125, 3.59], [9.875, 2.127, 5.681]], "C": [[10.775, 2.576, 4.497], [10.123, 11.43, 7.791], [7.383, 3.065, 10.324], [5.027, 11.668, 7.963], [3.04, 1.118, 6.126], [10.425, 5.25, 5.884], [5.873, 1.229, 5.719], [7.822, 4.014, 7.272], [10.055, 5.323, 9.082], [7.664, 1.057, 7.87], [4.46, 2.569, 10.941], [5.078, 2.676, 8.158], [11.868, 10.13, 6.252], [8.405, 1.758, 5.284], [10.339, 2.423, 7.222], [9.194, 2.279, 0.542]], "Si": [[9.517, 1.057, 8.289], [0.978, 4.523, 8.304], [10.697, 4.499, 10.687], [11.824, 4.017, 5.178], [9.901, 9.159, 2.851], [8.383, 6.311, 9.522], [1.506, 4.107, 3.69], [10.354, 3.641, 1.276], [6.807, 6.978, 1.987], [3.627, 9.17, 0.62], [0.013, 2.803, 7.116], [3.923, 10.99, 11.295], [3.027, 3.347, 11.835], [1.37, 8.336, 12.122], [11.664, 6.333, 8.629], [9.796, 10.617, 0.908], [6.655, 10.122, 4.859], [7.403, 2.641, 1.303], [7.673, 9.839, 11.786], [2.463, 7.676, 5.983], [4.655, 1.102, 7.091], [9.497, 3.399, 3.413], [7.309, 6.883, 5.657], [11.477, 1.291, 3.193], [0.217, 10.405, 0.319], [9.046, 10.056, 4.874], [0.817, 11.429, 5.445], [1.088, 4.511, 10.635], [9.213, 2.524, 10.805], [7.912, 1.289, 3.353], [3.049, 2.346, 4.546], [2.844, 5.575, 7.327], [5.977, 0.074, 4.149], [9.053, 5.539, 4.539], [4.957, 10.312, 6.598], [4.827, 4.292, 7.098], [1.155, 10.392, 2.529], [7.026, 2.728, 8.472], [1.667, 12.055, 11.502], [3.401, 6.901, 9.231], [10.867, 6.998, 6.561], [3.175, 11.444, 5.418], [3.572, 10.818, 8.936], [2.545, 5.982, 2.534], [6.19, 1.98, 11.464], [1.85, 1.709, 0.753], [1.211, 6.896, 10.258], [3.61, 8.761, 7.768], [7.619, 3.549, 5.417], [10.602, 5.892, 0.674], [6.292, 11.768, 11.069], [1.371, 0.957, 7.008], [5.343, 3.013, 5.076], [12.123, 8.541, 3.227], [3.481, 7.931, 3.769], [9.685, 4.243, 7.471], [5.908, 7.917, 4.022], [6.83, 5.6, 7.58], [6.981, 4.934, 10.928], [0.506, 6.896, 1.6], [2.404, 0.825, 2.879], [5.837, 8.186, 0.18], [9.597, 0.724, 1.758], [4.033, 5.125, 0.764], [0.194, 8.397, 5.556], [4.965, 6.319, 11.032], [0.286, 2.936, 1.914], [6.782, 11.758, 8.692], [11.933, 10.968, 7.935], [9.127, 6.959, 2.313], [8.934, 8.613, 10.16], [1.512, 12.015, 9.092], [8.689, 10.085, 8.313], [6.4, 4.8, 1.137], [8.928, 8.398, 6.533], [3.991, 11.42, 3.198]]}}, "run_times": ["melt and quenches on learned NEPs in LAMMPS, and an anneal on PET-MAD-S 1.6, 6 runs (97 to 102 atoms): 4,618 to 7,047 s each on 4 vCPUs (AMD EPYC).", "r²SCAN+rVV10 relaxation in VASP, 5 runs (97 to 102 atoms): 716 to 1,200 s each on 16 vCPUs (AMD EPYC, Intel Xeon).", "r²SCAN response to a field in VASP, 3 runs (97 to 102 atoms): 2,168 to 9,194 s each on 16 vCPUs (AMD EPYC).", "r²SCAN+rVV10 force constants in VASP, 3 runs (97 to 102 atoms): 467 to 1,114 s each on 16 vCPUs (AMD EPYC, Intel Xeon).", "r²SCAN+rVV10 elastic constants in VASP, 5 runs (97 to 102 atoms): 624 to 2,049 s each on 16 vCPUs (AMD EPYC, Intel Xeon).", "HSE06 levels in VASP, 4 runs (97 to 102 atoms): 78 to 130 s each on 16 vCPUs (AMD EPYC, Intel Xeon).", "r²SCAN optical spectrum in VASP, 4 runs (97 to 102 atoms): 360 to 696 s each on 16 vCPUs (AMD EPYC, Intel Xeon).", "r²SCAN response to a field in VASP, with no result: 104 s on 16 vCPUs (AMD EPYC)."]}